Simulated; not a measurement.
{"formula": "BaMgS2", "space_group": "Cmcm", "property": "Bader charges", "method": {"name": "r²SCAN+rVV10, with Bader's analysis of the density", "program": "our DFT code", "known_error": "In our tests on over 100 crystals, our DFT code's and VASP's mean charges of an element differed by 0.01 e in the median, and by about 0.3 e at most, in perchlorates, where our DFT code's match a calculation with all the electrons."}, "notes": ["A Bader charge is not an oxidation state: in a salt it's usually smaller, and in an alloy it also counts how the atoms share the space.", "Our own script averages the atoms' charges, and gives any maximum of the density on a bond between two like atoms of a non-metal or metalloid to those atoms.", "The remaining notes are on the crystal's structure and ground state.", "The gap in r²SCAN+rVV10 is typically 20 to 30% too narrow, by our tests."], "structure": {"cell": {"a": 4.136, "b": 14.124, "c": 7.123}, "sites": [["Ba", "4c", 0, 0.3798, 0.25], ["Mg", "4c", 0, 0.1153, 0.25], ["S", "4a", 0, 0, 0], ["S", "4c", 0, 0.7077, 0.25]], "relaxed_in": "r²SCAN+rVV10", "starting_structure": "a calculated one, made by putting other elements into a structure from the Materials Project or the Crystallography Open Database and relaxing it with the learned potential PET-OMat"}, "values": {"mean_charges_e": {"Ba": 1.49, "Mg": 1.67, "S": -1.58}, "mean_basin_volumes_Å3": {"Ba": 26.7, "Mg": 6.1, "S": 35.6}}, "ground_state": {"method": "r²SCAN+rVV10", "program": "our DFT code", "energy_above_hull_meV_per_atom": 23, "magnetic_order": "none"}, "notes_on_the_results": {"notes": ["The remaining notes are on the crystal's structure and ground state.", "Another structure of this formula, one from OQMD in space group Pmmn, lies 5 meV per atom below the crystal."]}, "run_times": {"this_property": ["Our DFT code, r²SCAN+rVV10 single point with Bader charges (8 atoms, 192 k-points): 17 s on 4 vCPUs (AMD EPYC)."]}}